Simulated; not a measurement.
{"formula": "Sc4C", "space_group": "P-3m1", "property": "Bader charges", "method": {"name": "r²SCAN, with Bader's analysis of an all-electron density by linearised augmented plane waves (LAPW), on the structure that was relaxed by PAW", "program": "The DFT code, after a first analysis in the DFT code", "known_error": "LAPW is used since a first analysis by PAW showed a very flat density between the atoms. There a small change of the density can create, remove or multiply the electrons outside the atoms, and the DFT code warns that even a small error or strain can change an atom's charge by over 1 e. We give no figure for LAPW's own error, and these values are for one functional, one volume and one k-mesh, and for its default basis. A larger basis can still change or remove a faint maximum."}, "notes": ["Sites are numbered by element in the order of the structure's list, and are given only where an element's atoms differ by 0.05 e or more.", "A Bader charge is not an oxidation state: in a salt it's usually smaller, and in an alloy it also counts how the atoms share the space.", "Our own script averages the atoms' charges, and gives any maximum of the density on a bond between two like atoms of a non-metal or metalloid to those atoms.", "Electrons between the atoms, as in an electride, count as an atom's unless the density has a maximum there.", "The remaining notes are on the crystal's structure and ground state.", "r²SCAN can give a metal moments that are too large, or that the real one lacks, and can choose the wrong order."], "caution": "The crystal's structure or ground state is in some doubt; see the notes after the results.", "values": {"mean_charges_e": {"Sc": 0.58, "C": -2.3}, "charges_of_unlike_sites_e": {"Sc1": 1.45, "Sc2": -0.3}, "mean_basin_volumes_Å3": {"Sc": 21.7, "C": 18.3}}, "structure": {"cell": {"a": 3.283, "c": 11.263}, "sites": [["Sc", "2d", "1/3", "2/3", 0.1095], ["Sc", "2d", "1/3", "2/3", 0.3867], ["C", "1a", 0, 0, 0]], "relaxed_in": "r²SCAN", "starting_structure": "a calculated one from the Alexandria database"}, "ground_state": {"method": "r²SCAN", "program": "dft", "energy_above_hull_meV_per_atom": 86, "magnetic_order": "ferromagnetic", "kind_of_order_is_decided_in_this_method": false}, "notes_on_the_results": {"notes": ["LAPW finds no maxima of the density that belong to no atom, but a small change of the density could create some.", "A run by PAW on the same build, with a cutoff of 700 eV, has no electrons outside the atoms, and the same charges within 0.01 e.", "The LAPW run was spin-polarised, and its cell of 5 atoms ended with an absolute magnetisation of 1.59 μB, for the first analysis's 1.57.", "The remaining notes are on the crystal's structure and ground state.", "The magnetic order is undecided, since the lowest states are too close to rank with confidence."]}, "run_times": {"this_property": ["r²SCAN single point with Bader charges (5 atoms, 900 k-points, spin-polarised): 67 s on 4 vCPUs (AMD EPYC).", "r²SCAN all-electron LAPW single point with Bader charges (5 atoms, 900 k-points, spin-polarised): 3.1 min on 4 vCPUs (Intel Xeon).", "r²SCAN single point with Bader charges (5 atoms, 900 k-points, spin-polarised, 700 eV cutoff): 8.2 min on 4 vCPUs (Intel Xeon).", "Together these used 50 vCPU-minutes."]}}